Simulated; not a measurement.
{"formula": "Ca2Al(OH)6Br·2H2O", "space_group": "P-1", "property": "orbital make-up of the electronic states", "method": {"name": "r²SCAN+rVV10, with Löwdin's projections of the states", "program": "our DFT code", "known_error": "In our tests on 61 crystals, our DFT code and VASP agreed within 0.05 eV on a centre and 1 point on a share nine times in ten, but another choice of orbitals often changes a share by 10 to 60% of itself, and typically moves a centre by 0.1 eV, or by 0.3 for an early metal's d and 0.7 for a metal's p."}, "notes": ["Our DFT code projects the states on free atoms' orbitals, made orthogonal by Löwdin's method, and our own script averages over energy, so counts and shares are approximate.", "A shell's centre is the mean energy of the middle 80% of its filled states, over all its element's atoms, and its marks are the means around their 10% and 90% points. Its count includes its share of the bonds, so a formally empty shell has one too.", "What a shell has below the lowest energy that is counted, as in the 2s bands of N, O and F, is left out, so its count can be short.", "Energies are from the valence-band top, and states are counted down to −12 eV. A shell may have gaps between its marks, so its centre is a mean and needn't be a level. Weight in a distant band can pull a mark far out, and the centre too.", "The shares of the highest filled and the lowest empty state are means over any states that are degenerate with them. Those within 0.3 eV can differ, since a flatter band nearby can outweigh that state.", "The empty d shell of Ca is projected on for the shares, and not for the counts.", "The d shell of Ca is wide enough to take in part of the neighbours' states, so its weight in the filled states can be too high.", "These states are calculated without spin–orbit coupling, which would split Br 4p.", "The remaining notes are on the crystal's structure and ground state.", "The gap in r²SCAN+rVV10 is typically 20 to 30% too narrow, by our tests."], "caution": "Some of these results are doubtful; see the notes after them.", "structure": {"cell": {"a": 5.677, "b": 5.712, "c": 8.576, "alpha": 73.57, "beta": 71.06, "gamma": 60.45}, "sites": [["Ca", "2i", 0.3068, 0.3159, 0.0729], ["Al", "1a", 0, 0, 0], ["O", "2i", 0.1041, 0.7221, 0.876], ["O", "2i", 0.194, 0.2256, 0.3776], ["O", "2i", 0.2618, 0.7201, 0.1255], ["O", "2i", 0.2989, 0.0877, 0.8757], ["H", "2i", 0.0001, 0.7166, 0.5656], ["H", "2i", 0.2222, 0.7178, 0.7659], ["H", "2i", 0.26, 0.7431, 0.2329], ["H", "2i", 0.2754, 0.2801, 0.4363], ["H", "2i", 0.3031, 0.1859, 0.7641], ["Br", "1h", 0.5, 0.5, 0.5]], "relaxed_in": "r²SCAN+rVV10", "starting_structure": "a calculated one from the Alexandria database"}, "values": {"filled_shells": {"Al 3p": {"electrons_per_atom": 0.7, "centre_eV": -3.86, "lower_mark_eV": -5.6, "upper_mark_eV": -1.4}, "O 2p": {"electrons_per_atom": 5.1, "centre_eV": -2.4, "lower_mark_eV": -6.2, "upper_mark_eV": -0.3}, "H 1s": {"electrons_per_atom": 0.3, "centre_eV": -5.71, "lower_mark_eV": -7.4, "upper_mark_eV": -3.1}, "Br 4p": {"electrons_per_atom": 5.6, "centre_eV": -0.51, "lower_mark_eV": -1.5, "upper_mark_eV": -0.2}}, "shares_within_0.3_eV_of_the_valence_band_top_percent": {"O 2p": 68, "Br 4p": 28, "Ca 3d": 2, "the rest": 1}, "shares_within_0.3_eV_of_the_conduction_band_bottom_percent": {"H 1s": 45, "O 2p": 7, "Ca 3d": 1, "Al 3p": 1, "Br 4p": 1, "the rest": 46}, "shares_of_the_highest_filled_state_percent": {"O 2p": 88, "Br 4p": 9, "Ca 3d": 2, "the rest": 1}, "shares_of_the_lowest_empty_state_percent": {"H 1s": 44, "O 2p": 6, "Ca 3d": 1, "the rest": 49}}, "ground_state": {"method": "r²SCAN+rVV10", "program": "our DFT code", "energy_above_hull_meV_per_atom": 0, "magnetic_order": "none"}, "notes_on_the_results": {"notes": ["The rest of the states lies in shells that aren't named, such as most elements' outer s, or in no orbital, as between the atoms. At the conduction-band bottom it is so large that the named shells are a poor description. Most metals' empty p shells aren't projected on, so their neighbours' counts and shares take in part of that weight."]}, "run_times": {"this_property": ["Our DFT code, r²SCAN+rVV10 single point with density of states, 2 runs (22 atoms, 75 k-points, 924-point k-mesh for the density of states): 52 to 61 s each on 16 vCPUs (Intel Xeon).", "Of these, the runs added for the analysis of the shells (methods run: r²SCAN+rVV10) used 16 vCPU-minutes.", "Of these, the runs added for the analysis of the band edges (methods run: r²SCAN+rVV10) used 14 vCPU-minutes.", "A calculation may also rest on runs that weren't added for it."]}}